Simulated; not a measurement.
{"formula": "Sr2InRuO6", "space_group": "P2_1/c", "property": "band gap and magnetic moments under pressure", "method": {"name": "r²SCAN, from cells of slightly less and more volume with the shape and atoms relaxed, at 0 K", "program": "dft", "known_error": "In our tests of r²SCAN on nine mostly stiff crystals without moments, the gap's dE/d ln V was on average 1.0 eV from the measured one and its dE/dP 7 meV per GPa, though a soft crystal's error per GPa can be many times that, and those tests say nothing of a magnet's slopes."}, "notes": ["The remaining notes are on the crystal's structure and ground state.", "r²SCAN can choose the wrong magnetic order, or give one to a crystal that really has none."], "caution": "Some of these results are doubtful; see the notes after them.", "values": {"gap_slope_with_pressure_meV_per_GPa": null, "gap_slope_with_log_volume_eV": null, "least_direct_gap_slope_with_log_volume_eV": 0.39, "log_moment_slope_with_log_volume": 0.1, "hydrostatic_bulk_modulus_GPa": 160}, "structure": {"cell": {"a": 5.689, "b": 5.7, "c": 9.83, "beta": 125.15}, "sites": [["Sr", "4e", 0.2563, 0.0308, 0.7503], ["In", "2a", 0, 0, 0], ["Ru", "2d", 0.5, 0, 0.5], ["O", "4e", 0.1938, 0.0133, 0.262], ["O", "4e", 0.2639, 0.7054, 0.0352], ["O", "4e", 0.3333, 0.2274, 0.0365]], "relaxed_in": "r²SCAN", "starting_structure": "a calculated one from the Alexandria database"}, "ground_state": {"method": "r²SCAN", "program": "dft", "energy_above_hull_meV_per_atom": 0, "band_gap_eV": 1.35, "magnetic_order": "antiferromagnetic"}, "notes_on_the_results": {"notes": ["With 2% less and more volume (steps of 0.02 in ln V), and the shape and atoms relaxed, in the same magnetic order, the pressure changes by +3.34 and −3.05 GPa, which is a bulk modulus of 160 GPa. Each 1% of volume changes a by 0.29%, b by 0.37% and c by 0.32%, and the angles too.", "The r²SCAN gap changes by +1 meV when squeezed and by −10 meV when stretched. Those make no single slope, as the bottom of the conduction bands moves to another k-point when squeezed. The squeezed side alone gives a dE/d ln V of −0.03 eV and the stretched side −0.51, and neither counts as a result.", "The least direct gap changes by −8 meV when squeezed and by +8 meV when stretched, so its dE/d ln V is 0.39 eV and its dE/dP is −2.4 meV per GPa.", "The integral of the spin density's size, which is 0.30 μB per atom, changes by −0.20% when squeezed and by +0.20% when stretched, so d ln m/d ln V is 0.10.", "A slope of under 1 eV in the volume is within the method's error, so even its sign is unsure.", "The remaining notes are on the crystal's structure and ground state.", "Without a U, the gap in r²SCAN of a compound with moments on an open d shell can be several times too narrow.", "The ground state leaves out spin–orbit coupling, which is strong on Ru, and can change or remove the moments, and with them the order and any gap."]}, "run_times": {"this_property": ["r²SCAN relaxation in a fixed cell, 9 runs (40 atoms, 80 k-points, spin-polarised): from 74 s (2 steps) to 2.3 min (4 steps) on 16 vCPUs (AMD EPYC), summing to 15 min.", "r²SCAN single point with band energies, 3 runs (40 atoms, 80 k-points, spin-polarised): from 61 s to 90 s (both of those: bands at 55 k-points) on 16 vCPUs (AMD EPYC), summing to 3.8 min.", "Together these used 4.9 vCPU-hours."]}}